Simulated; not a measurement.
{"formula": "Ce2PuN2Te2", "space_group": "C2/m", "property": "electric field gradients and quadrupole couplings", "method": {"name": "r²SCAN", "program": "dft", "known_error": "In our tests on 74 crystals, none a known magnet or with a U, 83 quadrupole couplings lay typically 10% from the measured ones, but small ones can be far off, and in four salts with nearly degenerate d orbitals Fe's Mössbauer splittings were mostly 1.6 to 3 times too large."}, "notes": ["The gradients are for atoms at rest. Vzz is the tensor's principal value of largest size. A coupling is the size of eQVzz/h, for the isotope's tabulated quadrupole moment Q (Stone, IAEA, INDC(NDS)-0833, 2021).", "Spin–orbit coupling is left out, which can move the gradients at and beside Ce, Pu and Te. In our tests it moved some heavy elements' by next to nothing, and Bi's in Bi₂Se₃ by over half.", "The gradients are those of the magnetic state, whose order, uneven filling of the orbitals or slight distortion can give a site a gradient or an asymmetry that the structure's symmetry forbids. Where it makes a site's atoms differ, the largest is given. An NQR line leaves out the hyperfine field of that order, which would split it.", "The remaining notes are on the crystal's structure and ground state.", "r²SCAN leaves the 4f electron of trivalent Ce at the Fermi level, which can make an insulator a metal. A partly filled 4f shell has several states in r²SCAN, and a calculation can end in one that is up to 0.1 eV per atom above the lowest.", "A partly filled 5f shell has several states in r²SCAN, and a calculation can end in one that is up to 0.1 eV per atom above the lowest, with another gap and another ranking of the magnetic orders. In our tests, r²SCAN's volumes for metals with moments on plutonium ran from 6% too small to 10% too large.", "The ground state's moments on plutonium are the spins alone, without the orbital moments that spin–orbit coupling brings. The real moments on plutonium, and their order, may be quite different, and in many such metals they vanish.", "DFT can miss strong correlation in the 5f bands of plutonium, so the real states at the Fermi level may be quite different.", "r²SCAN can give a metal moments that are too large, or that the real one lacks, and can choose the wrong order."], "caution": "Some of these results are doubtful; see the notes after them.", "values": {"sites": {"Ce": {"Vzz_1e21_V_per_m2": null}, "Pu": {"Vzz_1e21_V_per_m2": null}, "N": {"Vzz_1e21_V_per_m2": 0.59, "asymmetry": 0.88, "Vzz_axis": "at 70° to its shortest bond (to Pu)", "isotope": "14N", "quadrupole_coupling_size_MHz": 0.293, "highest_NQR_line_MHz": 0.284}, "Te": {"Vzz_1e21_V_per_m2": 3.57, "asymmetry": 0.18}}}, "structure": {"cell": {"a": 12.574, "b": 4.079, "c": 7.816, "beta": 122.41}, "sites": [["Ce", "4i", 0.1965, 0, 0.7742], ["Pu", "2a", 0, 0, 0], ["N", "4i", 0.195, 0, 0.0723], ["Te", "4i", 0.4274, 0, 0.6553]], "relaxed_in": "r²SCAN", "starting_structure": "a calculated one from the Alexandria database"}, "ground_state": {"method": "r²SCAN", "program": "dft", "energy_above_hull_meV_per_atom": 3, "magnetic_order": "ferromagnetic"}, "notes_on_the_results": {"notes": ["In 10²¹ V/m², Vzz comes out as +11.2 (asymmetry 0.66) at Ce and −68.9 (asymmetry 0.05) at Pu. That isn't given as a value, since the f shell may be partly filled, and this calculation can't be relied on for which of its orbitals are filled.", "By Löwdin's projections, N's p orbital along the axis of Vzz holds 1.33 electrons, and the two across it 1.34 each on average. These counts move charge from anions to cations, so they compare only between sites with like neighbours, and to about 0.03 electron. In our tests an imbalance of under 0.2 electron followed the gradient poorly.", "At Te, a coarser mesh of k-points may change the gradient by up to a quarter, or by 0.04 × 10²¹ V/m² where it is small.", "Where the asymmetry is near 1, Vzz's sign and axis say little."]}, "run_times": {"this_property": ["r²SCAN single point with electric field gradients, 2 runs (7 atoms, spin-polarised): 5.9 min (1,152 k-points) and 13 min (2,673 k-points) on 16 vCPUs (Intel Xeon).", "r²SCAN single point (7 atoms, 576 k-points, spin-polarised): 3.4 min on 16 vCPUs (Intel Xeon).", "Together these used 5.9 vCPU-hours."]}}